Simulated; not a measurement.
{"formula": "RbLiTiO3", "space_group": "Cmcm", "property": "orbital make-up of the electronic states", "method": {"name": "r²SCAN, with Löwdin's projections of the states", "program": "our DFT code", "known_error": "In our tests on 61 crystals, our DFT code and VASP agreed within 0.05 eV on a centre and 1 point on a share nine times in ten, but another choice of orbitals often changes a share by 10 to 60% of itself, and typically moves a centre by 0.1 eV, or by 0.3 for an early metal's d and 0.7 for a metal's p."}, "notes": ["Our DFT code projects the states on free atoms' orbitals, made orthogonal by Löwdin's method, and our own script averages over energy, so counts and shares are approximate.", "A shell's centre is the mean energy of the middle 80% of its filled states, over all its element's atoms, and its marks are the means around their 10% and 90% points. Its count includes its share of the bonds, so a formally empty shell has one too.", "What a shell has below the lowest energy that is counted, as in the 2s bands of N, O and F, is left out, so its count can be short.", "Energies are from the valence-band top, and states are counted down to −12 eV, or −17 for Rb 4p. A shell may have gaps between its marks, so its centre is a mean and needn't be a level. Weight in a distant band can pull a mark far out, and the centre too.", "The shares of the highest filled and the lowest empty state are means over any states that are degenerate with them. Those within 0.3 eV can differ, since a flatter band nearby can outweigh that state.", "The rest of the states lies in shells that aren't named, such as most elements' outer s, or in no orbital, as between the atoms. Most metals' empty p shells aren't projected on, so their neighbours' counts and shares take in part of that weight.", "These states are calculated without spin–orbit coupling, which would split Rb 4p.", "The remaining notes are on the crystal's structure and ground state.", "In a wide-gap oxide of Ti, V, Nb, Ta, Mo or W, the gap in r²SCAN is typically 0 to 15% below the measured edge of absorption, by our tests."], "values": {"filled_shells": {"Rb 4p": {"electrons_per_atom": 5.9, "centre_eV": -8.83, "lower_mark_eV": -9.1, "upper_mark_eV": -8.3}, "Ti 3d": {"electrons_per_atom": 2.1, "centre_eV": -2.34, "lower_mark_eV": -3.2, "upper_mark_eV": -1.3}, "O 2p": {"electrons_per_atom": 5.0, "centre_eV": -1.6, "lower_mark_eV": -3.0, "upper_mark_eV": -0.4}}, "shares_within_0.3_eV_of_the_valence_band_top_percent": {"O 2p": 97, "Ti 3d": 1, "the rest": 2}, "shares_within_0.3_eV_of_the_conduction_band_bottom_percent": {"Ti 3d": 82, "O 2p": 13, "the rest": 5}, "shares_of_the_highest_filled_state_percent": {"O 2p": 97, "the rest": 3}, "shares_of_the_lowest_empty_state_percent": {"Ti 3d": 83, "O 2p": 11, "the rest": 7}}, "structure": {"cell": {"a": 5.619, "b": 10.271, "c": 5.485}, "sites": [["Rb", "4c", 0, 0.2305, 0.25], ["Li", "4c", 0, 0.9299, 0.25], ["Ti", "4c", 0, 0.5552, 0.25], ["O", "4c", 0, 0.7254, 0.25], ["O", "8e", 0.2717, 0, 0]], "relaxed_in": "r²SCAN", "starting_structure": "a calculated one, made by putting other elements into a structure from the Materials Project or the Crystallography Open Database and relaxing it with the learned potential PET-OMat"}, "ground_state": {"method": "r²SCAN", "program": "our DFT code", "energy_above_hull_meV_per_atom": 25, "magnetic_order": "none"}, "notes_on_the_results": {"notes": ["The highest energy at which Rb 4p holds most of the states is −8.49 eV, and the next band begins 4.85 eV above that.", "The remaining notes are on the crystal's structure and ground state.", "The crystal's relaxation began in space group C2/c with 12 atoms in the primitive cell, and ended within 0.03 Å of the higher symmetry of space group Cmcm."]}, "run_times": {"this_property": ["Our DFT code, r²SCAN single point with density of states (12 atoms, 5×5×5 k-mesh, 1,210-point k-mesh for the density of states): 40 s on 16 vCPUs (Intel Xeon)."]}}